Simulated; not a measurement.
{"formula": "ErPdTl", "space_group": "P-62m", "property": "Raman spectrum", "method": {"name": "harmonic modes at Γ, from force constants by perturbation theory in r²SCAN", "program": "Our DFT code, with our own scripts for the modes and their symmetries", "known_error": "In our tests on 8 metals, half of 23 measured Raman lines were met within 2.1%, but three were 13 to 15% off."}, "notes": ["The lines' areas aren't calculated.", "The k-points can move a metal's low modes far: in our tests a denser mesh raised one by half in one metal, and made a large imaginary one real in another.", "The vibrations are calculated without spin–orbit coupling, which can shift them with such heavy atoms.", "Our tests of these vibrations against measurement had no crystal with a partly filled 4f shell in the core.", "The remaining notes are on the crystal's structure and ground state.", "Er is calculated as trivalent, with its 4f electrons held in the core, so their moment and levels are left out. Its PAW file is pslibrary's, regenerated with an added f projector that was set by agreement with VASP.", "The ground state's values with spin–orbit coupling are our DFT code's without it, plus the changes that VASP finds in r²SCAN, since our DFT code can't add it with our PAW files that hold 4f electrons in the core."], "caution": "Some of these results are doubtful; see the notes after them.", "values": {"lines_allowed_by_symmetry": 10, "strongest_line_cm-1": null, "strongest_line_percent_of_area": null, "strongest_line_efficiency_1e-9_per_cm_per_sr": null, "total_efficiency_1e-9_per_cm_per_sr": null, "lines": [{"frequency_cm-1": 62, "symmetry": "E′", "kinetic_energy_and_motion": "Tl 57%, Pd 31%"}, {"frequency_cm-1": 66, "symmetry": "A1′", "kinetic_energy_and_motion": "Er 63%, Tl 37%"}, {"frequency_cm-1": 68, "symmetry": "E″", "kinetic_energy_and_motion": "Tl 56%, Er 44%"}, {"frequency_cm-1": 72, "symmetry": "E′", "kinetic_energy_and_motion": "Er 78%, Tl 17%"}, {"frequency_cm-1": 80, "symmetry": "E″", "kinetic_energy_and_motion": "Er 56%, Tl 44%"}, {"frequency_cm-1": 105, "symmetry": "E′", "kinetic_energy_and_motion": "Er 66%, Pd 22%"}, {"frequency_cm-1": 121, "symmetry": "E′", "kinetic_energy_and_motion": "Pd 89%"}, {"frequency_cm-1": 131, "symmetry": "A1′", "kinetic_energy_and_motion": "Tl 63%, Er 37%"}, {"frequency_cm-1": 132, "symmetry": "E′", "kinetic_energy_and_motion": "Pd 72%, Tl 27%"}, {"frequency_cm-1": 143, "symmetry": "E′", "kinetic_energy_and_motion": "Pd 58%, Tl 40%"}], "optical_modes_by_where_symmetry_allows_them": {"Raman": "2A1′ + 2E″", "infrared": "3A2″", "Raman and infrared": "6E′", "neither Raman nor infrared": "A1″ + 2A2′"}}, "structure": {"cell": {"a": 7.827, "c": 3.647}, "sites": [["Er", "3f", 0.3995, 0, 0], ["Pd", "1a", 0, 0, 0], ["Pd", "2d", "1/3", "2/3", 0.5], ["Tl", "3g", 0.7278, 0, 0.5]], "relaxed_in": "r²SCAN", "starting_structure": "a measured one from the Crystallography Open Database"}, "ground_state": {"method": "r²SCAN", "program": "our DFT code", "energy_above_hull_meV_per_atom": 0, "magnetic_order_without_4f_moments": "none"}, "notes_on_the_results": {"notes": ["In r²SCAN the crystal has no gap, so any laser would be in resonance.", "A separate calculation of its harmonic spectrum, by frozen waves, found no imaginary mode at its own wavevectors.", "The remaining notes are on the crystal's structure and ground state.", "Learned potentials relaxed some other structures of this formula and put them higher, and DFT didn't calculate them, so one may still be lower."]}, "run_times": {"this_property": ["Our DFT code, r²SCAN DFPT Γ-point phonons with their ground state (9 atoms, 686 k-points): 10 min on 16 vCPUs (AMD EPYC)."]}}